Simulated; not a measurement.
{"material": "ScPt₃ on Ge(111)", "family": "metallic compounds on silicon and germanium", "design": {"semiconductor": "Ge", "face": "(111)", "contact": "ScPt3"}, "name": "ScPt₃ on Ge(111)", "semiconductor": "Ge", "semiconductor_face": "(111)", "contact": "ScPt3", "contact_structure": "relaxed from COD 1523300", "contact_space_group": "Pm-3m", "spin": "none, so any magnetic order is left out", "terminating_element": null, "segregated_element": null, "method": "Periodic cells of alternating semiconductor and contact, each with two interfaces and its own orientation of the contact, which takes the strain. The learned potential PET-MAD chose each cell's endings and arrangement. Our DFT code then relaxed all but the semiconductor's middle in r²SCAN (PAW, 480 eV). A barrier joins r²SCAN's Fermi level to the bulk's HSE06 band edges through the electrostatic potential in that middle, with spin–orbit coupling in the valence edge. It and the interface energy are means of the cell's two interfaces. The interface energy is against the bulk semiconductor and the strained contact, whose strain energy is the learned potential's, at the chemical potentials given, which are in the middle of any range that is left free, and against the pure element for any added atoms. That with no reservoir has each cell at the potentials that favour it least, of those that the two crystals allow. A relaxation has settled once its forces are under 0.12 eV/Å and the next step promises under 0.03 eV, or once they are under 0.35 eV/Å and two steps have gained under 0.03 eV.", "check_against_measurements": {"summary": "This method failed its comparison with measurements on such contacts. Against published barriers of 12 compound contacts on Si and Ge, half of them sputtered nitrides and most with one reading, it was 0.30 eV off (root mean square). The difference between two contacts was 0.36 eV off, which is worse than the 0.26 eV of predicting none, and had the right sign in only 7 of 18 pairs that differ by 0.2 eV or more. Three of the nitrides, including the worst miss, had an amorphous layer at the interface, which the calculation lacks, but it fails without them too. SiGe and interface energies are unchecked. So these values are this method's, and aren't known to be a real contact's.", "properties": {}}, "known_limit": "In the comparison with measurements, six of the seven contacts on Ge whose electron barriers were calculated under 0.35 eV measure 0.49 to 0.60 eV. So a low calculated electron barrier on Ge, or a high one for holes, is probably not a real contact's.", "notes": ["every interface is clean and at 0 K; the search lets the outer 3 to 4 Å of each crystal mix, which for a reactive metal can take up most or all of the contact, as that may be only 11 Å thick", "the search is short and can miss the lowest arrangement, and the barriers have no image lowering or band bending", "the k-mesh is shifted to leave out the zone's centre, so states at a band's very edge aren't sampled; a negative barrier means that the Fermi level lies in the band, and its size is rough", "VASP supplied the band edges' small steps from the k-mesh to the true extrema, and the spin–orbit shift"], "caution": "Some of these results are doubtful; see the notes after them.", "electron_barrier_eV": 0.72, "hole_barrier_eV": -0.07, "hse06_band_gap_eV": 0.65, "interface_energy_J_per_m2": 0.33, "interface_energy_with_no_reservoir_J_per_m2": 0.36, "values_are": "means over the cells", "cells_without_a_result": 0, "barrier_standard_error_eV": 0.1, "barrier_standard_error_is": "from the 0.14 eV by which such a contact's cells usually scatter", "chemical_potentials_against_the_elements_eV": {"Ge": 0.0, "Sc": -2.26, "Pt": -0.75}, "cells": [{"contact_face": "(111)", "contact_strains_percent": [-5.6, -5.6], "area_angstrom2": 97.6, "formula": "Ge110Pt72Sc24", "electron_barrier_eV": 0.76, "hole_barrier_eV": -0.1, "interface_energy_J_per_m2": 0.31, "k_mesh": [4, 4, 1], "largest_force_eV_per_angstrom": 0.073, "relaxation_settled": true, "thickest_mixed_layer_angstrom": 5.0, "contact_atoms": 96, "contact_atoms_over_3.6_angstrom_from_the_semiconductors": 38, "structure_from_the_learned_potential": {"lattice_angstrom": [[-2.007, 10.427, 0.0], [-8.027, -6.951, 0.0], [-2.101, 3.533, 40.693]], "species": ["Sc", "Sc", "Sc", "Pt", "Sc", "Pt", "Pt", "Pt", "Pt", "Pt", "Pt", "Pt", "Pt", "Pt", "Pt", "Pt", "Pt", "Pt", "Ge", "Pt", "Pt", "Pt", "Sc", "Ge", "Ge", "Sc", "Sc", "Sc", "Pt", "Pt", "Ge", "Ge", "Ge", "Ge", "Ge", "Ge", "Pt", "Pt", "Pt", "Pt", "Ge", "Ge", "Pt", "Ge", "Ge", "Ge", "Ge", "Ge", "Ge", "Ge", "Ge", "Ge", "Ge", "Ge", "Ge", "Ge", "Ge", "Ge", "Ge", "Ge", "Ge", "Ge", "Ge", "Ge", "Ge", "Ge", "Ge", "Ge", "Ge", "Ge", "Ge", "Ge", "Ge", "Ge", "Ge", "Ge", "Ge", "Ge", "Ge", "Ge", "Ge", "Ge", "Ge", "Ge", "Ge", "Ge", "Ge", "Ge", "Ge", "Ge", "Ge", "Ge", "Ge", "Ge", "Ge", "Ge", "Ge", "Ge", "Ge", "Ge", "Ge", "Ge", "Ge", "Ge", "Ge", "Ge", "Ge", "Ge", "Ge", "Ge", "Ge", "Ge", "Ge", "Ge", "Ge", "Ge", "Ge", "Ge", "Ge", "Ge", "Ge", "Ge", "Ge", "Ge", "Ge", "Ge", "Ge", "Ge", "Ge", "Ge", "Ge", "Ge", "Pt", "Pt", "Pt", "Pt", "Pt", "Ge", "Ge", "Ge", "Ge", "Pt", "Pt", "Ge", "Pt", "Ge", "Ge", "Pt", "Pt", "Sc", "Sc", "Pt", "Pt", "Sc", "Sc", "Pt", "Pt", "Ge", "Pt", "Pt", "Ge", "Ge", "Pt", "Pt", "Pt", "Pt", "Pt", "Sc", "Pt", "Sc", "Pt", "Sc", "Pt", "Sc", "Pt", "Pt", "Pt", "Pt", "Pt", "Pt", "Pt", "Pt", "Sc", "Sc", "Sc", "Sc", "Pt", "Pt", "Pt", "Pt", "Pt", "Pt", "Pt", "Pt", "Pt", "Pt", "Pt", "Pt", "Sc", "Sc", "Sc", "Sc", "Pt", "Pt", "Pt", "Pt"], "cartesian_positions_angstrom": [[-6.76, -0.404, -16.873], [-2.748, 3.108, -16.459], [-3.786, 8.144, -16.749], [-7.145, 2.24, -16.97], [-7.704, 4.843, -16.802], [-2.188, 0.443, -16.486], [-9.719, 3.057, -16.729], [-8.778, -2.126, -16.451], [-6.167, -3.006, -16.624], [-4.221, -1.329, -16.293], [-8.206, -4.759, -16.408], [-9.29, 0.447, -16.66], [-4.801, 1.295, -16.066], [-5.301, 3.887, -15.84], [-3.206, 5.682, -15.718], [-5.775, 6.556, -15.579], [-8.297, 1.986, -14.613], [-2.247, -1.062, -14.277], [-3.033, 1.302, -14.203], [-7.162, -1.779, -14.306], [-1.269, 3.293, -14.052], [-6.301, -4.446, -14.216], [-0.113, 0.537, -14.128], [-6.247, 0.552, -14.083], [-6.895, 3.95, -13.913], [-4.63, -2.039, -13.585], [-1.377, 6.554, -13.842], [-3.936, 4.116, -13.401], [-4.163, 6.845, -13.3], [-4.59, 1.169, -12.297], [-8.562, 2.14, -12.164], [-1.657, 2.02, -11.922], [-1.916, -1.384, -11.866], [-7.558, -2.021, -11.89], [-6.368, -5.207, -11.812], [-5.607, 5.923, -11.515], [-6.252, 3.548, -11.484], [-1.896, 4.362, -11.257], [-0.17, 0.227, -11.266], [-5.503, -3.041, -11.085], [-3.094, 6.578, -10.983], [-4.187, -0.888, -10.88], [-8.663, -0.043, -10.975], [-6.521, 1.07, -10.81], [-3.876, 2.914, -10.608], [-6.056, 3.483, -8.795], [-8.049, -6.924, -8.791], [-2.033, 3.554, -8.726], [-5.996, -3.477, -8.693], [-3.996, 6.934, -8.631], [-3.985, -0.068, -8.557], [-8.095, -0.017, -8.528], [-6.021, 1.159, -7.839], [-1.978, 1.193, -7.834], [-8.075, 4.626, -7.825], [-4.042, 4.634, -7.778], [-2.038, 8.188, -7.777], [-7.998, -2.347, -7.784], [-4.017, -2.368, -7.746], [-8.027, -2.317, -5.325], [-2.007, 8.11, -5.325], [-6.02, 1.158, -5.325], [-8.027, 4.634, -5.325], [-2.007, 1.158, -5.325], [-4.013, 4.634, -5.325], [-4.013, -2.317, -5.325], [-6.02, -1.158, -4.506], [-8.027, 2.317, -4.506], [-4.013, 2.317, -4.506], [-6.02, 5.793, -4.506], [-8.027, -4.634, -4.506], [-2.007, 5.793, -4.506], [-2.007, -1.158, -4.506], [-6.02, -1.158, -2.048], [-8.027, 2.317, -2.048], [-4.013, 2.317, -2.048], [-6.02, 5.793, -2.048], [-8.027, -4.634, -2.048], [-2.007, 5.793, -2.048], [-2.007, -1.158, -2.048], [-4.013, 0.0, -1.229], [-6.02, 3.476, -1.229], [-2.007, 3.476, -1.229], [-4.013, 6.951, -1.229], [-6.02, -3.476, -1.229], [-8.027, 0.0, -1.229], [-2.007, 10.427, -1.229], [-4.013, 0.0, 1.229], [-6.02, 3.476, 1.229], [-2.007, 3.476, 1.229], [-4.013, 6.951, 1.229], [-6.02, -3.476, 1.229], [-8.027, 0.0, 1.229], [0.0, 0.0, 1.229], [-2.007, 1.158, 2.048], [-4.013, 4.634, 2.048], [-8.027, -2.317, 2.048], [-2.007, 8.11, 2.048], [-4.013, -2.317, 2.048], [-6.02, 1.158, 2.048], [-8.027, 4.634, 2.048], [-2.007, 1.158, 4.506], [-4.013, 4.634, 4.506], [-8.027, -2.317, 4.506], [-2.007, 8.11, 4.506], [-4.013, -2.317, 4.506], [-6.02, 1.158, 4.506], [-8.027, 4.634, 4.506], [-8.027, -4.634, 5.325], [-2.007, 5.793, 5.325], [-6.02, -1.158, 5.325], [-8.027, 2.317, 5.325], [-2.007, -1.158, 5.325], [-4.013, 2.317, 5.325], [-6.02, 5.793, 5.325], [-6.08, -1.204, 7.708], [-6.071, 5.818, 7.739], [-7.968, 2.365, 7.769], [-8.016, -4.667, 7.788], [-1.988, -1.154, 7.86], [-1.972, 5.756, 7.848], [-3.971, 2.363, 7.875], [-4.099, -0.036, 8.541], [-4.042, 6.908, 8.597], [-6.068, -3.469, 8.651], [-7.98, 0.091, 8.656], [-9.948, 3.461, 8.726], [-5.984, 3.558, 8.707], [-1.88, 3.445, 8.825], [-1.81, 7.66, 10.679], [-5.145, -0.532, 10.754], [-4.691, 6.099, 10.872], [-6.408, -2.907, 11.061], [-7.391, 0.828, 11.083], [-9.508, 3.137, 11.145], [-5.794, 3.916, 11.148], [-1.235, 3.529, 11.238], [-8.024, 5.086, 11.503], [-1.344, 1.1, 11.621], [-4.229, -2.858, 12.1], [-3.436, 3.495, 12.146], [-4.801, 1.43, 12.191], [-2.62, 5.979, 12.252], [-8.017, -1.354, 12.198], [-3.062, -0.652, 12.209], [-6.909, 2.501, 12.859], [-3.829, 7.887, 13.3], [-0.843, -0.281, 13.824], [-8.314, 4.268, 13.921], [-6.586, -3.303, 13.905], [-9.117, 1.138, 13.85], [-1.415, 4.284, 14.117], [-3.314, 2.047, 14.43], [-4.945, 4.324, 14.398], [-4.646, -0.361, 14.408], [-3.856, -3.128, 14.568], [-7.389, -0.743, 14.534], [-0.806, 2.016, 14.642], [-3.057, 6.387, 15.154], [-6.66, 1.95, 15.231], [-7.163, 5.419, 15.742], [-3.148, 8.734, 16.063], [-3.071, 4.024, 16.399], [-8.877, 0.63, 16.635], [-5.574, -2.811, 16.713], [-1.646, 0.735, 16.621], [-3.502, -1.25, 16.805], [-8.421, -2.042, 16.738], [-7.522, -4.644, 16.697], [-8.681, 3.204, 16.824], [-6.124, -0.202, 16.816], [-4.276, 1.662, 16.987], [-5.861, 3.959, 17.196], [-4.807, 6.507, 17.289], [-5.586, 5.211, 19.686], [-9.604, 1.712, 19.109], [-4.582, -0.016, 19.212], [-8.591, -3.493, 19.041], [-4.111, -2.577, 19.724], [-8.064, -6.102, 19.015], [-5.068, 2.606, 19.433], [-9.136, -0.873, 19.102], [-3.098, 4.345, 19.138], [-7.094, 0.874, 19.043], [-2.063, -0.916, 19.095], [-5.971, -4.356, 18.979], [-3.554, 6.958, 19.598], [-7.547, 3.444, 19.242], [-2.555, 1.735, 19.103], [-6.588, -1.754, 19.049], [-3.454, 2.851, 21.66], [-7.42, -0.626, 21.496], [-2.498, -2.323, 21.995], [-6.456, -5.812, 21.426], [-3.965, 5.462, 21.927], [-7.959, 1.97, 21.561], [-2.994, 0.204, 21.527], [-6.887, -3.183, 21.376], [-0.94, 1.982, 21.528], [-4.984, -1.444, 22.462], [-1.909, 7.196, 21.859], [-6.0, 3.705, 22.073], [-1.449, 4.606, 21.521], [-5.476, 1.086, 21.701], [-0.478, -0.646, 21.512], [-4.528, -4.082, 22.153]]}, "structure_relaxed_in_r2scan": {"lattice_angstrom": [[-2.007, 10.427, 0.0], [-8.027, -6.951, 0.0], [-2.085, 3.468, 40.701]], "species": ["Sc", "Sc", "Sc", "Pt", "Sc", "Pt", "Pt", "Pt", "Pt", "Pt", "Pt", "Pt", "Pt", "Pt", "Pt", "Pt", "Pt", "Pt", "Ge", "Pt", "Pt", "Pt", "Sc", "Ge", "Ge", "Sc", "Sc", "Sc", "Pt", "Pt", "Ge", "Ge", "Ge", "Ge", "Ge", "Ge", "Pt", "Pt", "Pt", "Pt", "Ge", "Ge", "Pt", "Ge", "Ge", "Ge", "Ge", "Ge", "Ge", "Ge", "Ge", "Ge", "Ge", "Ge", "Ge", "Ge", "Ge", "Ge", "Ge", "Ge", "Ge", "Ge", "Ge", "Ge", "Ge", "Ge", "Ge", "Ge", "Ge", "Ge", "Ge", "Ge", "Ge", "Ge", "Ge", "Ge", "Ge", "Ge", "Ge", "Ge", "Ge", "Ge", "Ge", "Ge", "Ge", "Ge", "Ge", "Ge", "Ge", "Ge", "Ge", "Ge", "Ge", "Ge", "Ge", "Ge", "Ge", "Ge", "Ge", "Ge", "Ge", "Ge", "Ge", "Ge", "Ge", "Ge", "Ge", "Ge", "Ge", "Ge", "Ge", "Ge", "Ge", "Ge", "Ge", "Ge", "Ge", "Ge", "Ge", "Ge", "Ge", "Ge", "Ge", "Ge", "Ge", "Ge", "Ge", "Ge", "Ge", "Ge", "Ge", "Ge", "Pt", "Pt", "Pt", "Pt", "Pt", "Ge", "Ge", "Ge", "Ge", "Pt", "Pt", "Ge", "Pt", "Ge", "Ge", "Pt", "Pt", "Sc", "Sc", "Pt", "Pt", "Sc", "Sc", "Pt", "Pt", "Ge", "Pt", "Pt", "Ge", "Ge", "Pt", "Pt", "Pt", "Pt", "Pt", "Sc", "Pt", "Sc", "Pt", "Sc", "Pt", "Sc", "Pt", "Pt", "Pt", "Pt", "Pt", "Pt", "Pt", "Pt", "Sc", "Sc", "Sc", "Sc", "Pt", "Pt", "Pt", "Pt", "Pt", "Pt", "Pt", "Pt", "Pt", "Pt", "Pt", "Pt", "Sc", "Sc", "Sc", "Sc", "Pt", "Pt", "Pt", "Pt"], "cartesian_positions_angstrom": [[-6.795, -0.376, -16.966], [-2.765, 3.151, -16.407], [-3.839, 8.175, -16.761], [-7.145, 2.28, -17.0], [-7.722, 4.887, -16.838], [-2.207, 0.46, -16.467], [-9.732, 3.09, -16.75], [-8.795, -2.079, -16.378], [-6.172, -2.968, -16.584], [-4.256, -1.29, -16.168], [-8.208, -4.721, -16.308], [-9.335, 0.474, -16.681], [-4.83, 1.323, -16.044], [-5.321, 3.925, -15.841], [-3.245, 5.711, -15.72], [-5.803, 6.573, -15.555], [-8.283, 1.977, -14.663], [-2.234, -1.042, -14.247], [-3.068, 1.324, -14.205], [-7.13, -1.776, -14.298], [-1.288, 3.3, -13.967], [-6.316, -4.419, -14.096], [-0.086, 0.509, -14.144], [-6.257, 0.54, -14.098], [-6.912, 3.971, -13.932], [-4.605, -1.945, -13.508], [-1.387, 6.545, -13.888], [-3.988, 4.094, -13.365], [-4.182, 6.817, -13.311], [-4.621, 1.115, -12.284], [-8.596, 2.105, -12.225], [-1.722, 1.915, -11.878], [-1.988, -1.448, -11.831], [-7.636, -2.095, -11.938], [-6.385, -5.323, -11.712], [-5.626, 5.905, -11.442], [-6.284, 3.536, -11.498], [-1.942, 4.275, -11.221], [-0.207, 0.134, -11.228], [-5.6, -3.102, -11.1], [-3.149, 6.472, -10.96], [-4.273, -0.933, -10.832], [-8.735, -0.09, -11.066], [-6.62, 1.083, -10.84], [-3.933, 2.832, -10.588], [-6.038, 3.485, -8.773], [-8.046, -6.905, -8.762], [-2.038, 3.559, -8.705], [-5.969, -3.474, -8.674], [-3.966, 6.945, -8.578], [-3.998, -0.071, -8.536], [-8.054, 0.022, -8.59], [-6.007, 1.167, -7.799], [-1.982, 1.187, -7.834], [-8.058, 4.626, -7.827], [-4.045, 4.635, -7.766], [-1.999, 8.212, -7.782], [-7.981, -2.318, -7.814], [-3.995, -2.362, -7.734], [-8.027, -2.317, -5.325], [-2.007, 8.11, -5.325], [-6.02, 1.158, -5.325], [-8.027, 4.634, -5.325], [-2.007, 1.158, -5.325], [-4.013, 4.634, -5.325], [-4.013, -2.317, -5.325], [-6.02, -1.158, -4.506], [-8.027, 2.317, -4.506], [-4.013, 2.317, -4.506], [-6.02, 5.793, -4.506], [-8.027, -4.634, -4.506], [-2.007, 5.793, -4.506], [-2.007, -1.158, -4.506], [-6.02, -1.158, -2.048], [-8.027, 2.317, -2.048], [-4.013, 2.317, -2.048], [-6.02, 5.793, -2.048], [-8.027, -4.634, -2.048], [-2.007, 5.793, -2.048], [-2.007, -1.158, -2.048], [-4.013, 0.0, -1.229], [-6.02, 3.476, -1.229], [-2.007, 3.476, -1.229], [-4.013, 6.951, -1.229], [-6.02, -3.476, -1.229], [-8.027, 0.0, -1.229], [-2.007, 10.427, -1.229], [-4.013, 0.0, 1.229], [-6.02, 3.476, 1.229], [-2.007, 3.476, 1.229], [-4.013, 6.951, 1.229], [-6.02, -3.476, 1.229], [-8.027, 0.0, 1.229], [0.0, 0.0, 1.229], [-2.007, 1.158, 2.048], [-4.013, 4.634, 2.048], [-8.027, -2.317, 2.048], [-2.007, 8.11, 2.048], [-4.013, -2.317, 2.048], [-6.02, 1.158, 2.048], [-8.027, 4.634, 2.048], [-2.007, 1.158, 4.506], [-4.013, 4.634, 4.506], [-8.027, -2.317, 4.506], [-2.007, 8.11, 4.506], [-4.013, -2.317, 4.506], [-6.02, 1.158, 4.506], [-8.027, 4.634, 4.506], [-8.027, -4.634, 5.325], [-2.007, 5.793, 5.325], [-6.02, -1.158, 5.325], [-8.027, 2.317, 5.325], [-2.007, -1.158, 5.325], [-4.013, 2.317, 5.325], [-6.02, 5.793, 5.325], [-6.048, -1.216, 7.704], [-6.07, 5.802, 7.726], [-7.921, 2.361, 7.788], [-7.983, -4.679, 7.787], [-1.947, -1.154, 7.834], [-1.948, 5.754, 7.843], [-3.959, 2.361, 7.882], [-4.054, -0.047, 8.508], [-4.034, 6.907, 8.514], [-6.041, -3.477, 8.645], [-7.947, 0.069, 8.647], [-9.915, 3.444, 8.716], [-5.954, 3.574, 8.748], [-1.863, 3.436, 8.792], [-1.734, 7.657, 10.651], [-5.014, -0.501, 10.733], [-4.652, 6.217, 10.799], [-6.443, -2.946, 11.05], [-7.311, 0.573, 11.088], [-9.513, 3.144, 11.146], [-5.679, 4.033, 11.176], [-1.243, 3.495, 11.192], [-7.985, 5.083, 11.466], [-1.319, 1.113, 11.677], [-4.234, -2.807, 12.056], [-3.403, 3.498, 12.162], [-4.833, 1.485, 12.183], [-2.648, 6.026, 12.25], [-8.05, -1.474, 12.236], [-3.046, -0.596, 12.29], [-6.975, 2.47, 12.662], [-3.821, 7.912, 13.286], [-0.76, -0.277, 13.835], [-8.152, 4.215, 13.922], [-6.578, -3.348, 13.912], [-9.097, 1.104, 13.833], [-1.493, 4.274, 14.072], [-3.319, 1.981, 14.425], [-4.953, 4.224, 14.451], [-4.764, -0.346, 14.364], [-3.843, -3.067, 14.551], [-7.453, -0.818, 14.562], [-0.814, 2.03, 14.638], [-3.094, 6.394, 15.143], [-6.692, 1.926, 15.127], [-7.103, 5.464, 15.749], [-3.166, 8.749, 16.04], [-3.073, 4.05, 16.434], [-8.949, 0.605, 16.631], [-5.59, -2.784, 16.685], [-1.64, 0.733, 16.6], [-3.519, -1.216, 16.756], [-8.441, -2.069, 16.751], [-7.509, -4.642, 16.678], [-8.647, 3.189, 16.735], [-6.151, -0.165, 16.787], [-4.296, 1.684, 16.946], [-5.819, 4.004, 17.22], [-4.779, 6.537, 17.301], [-5.628, 5.222, 19.766], [-9.636, 1.722, 19.064], [-4.612, -0.005, 19.172], [-8.598, -3.49, 19.066], [-4.163, -2.534, 19.87], [-8.076, -6.104, 18.94], [-5.086, 2.623, 19.442], [-9.173, -0.859, 19.114], [-3.132, 4.368, 19.171], [-7.122, 0.888, 19.004], [-2.108, -0.91, 19.088], [-5.96, -4.322, 18.952], [-3.587, 6.982, 19.644], [-7.563, 3.455, 19.163], [-2.571, 1.754, 19.062], [-6.607, -1.74, 19.03], [-3.494, 2.849, 21.691], [-7.452, -0.619, 21.485], [-2.508, -2.31, 22.088], [-6.473, -5.806, 21.349], [-3.99, 5.465, 21.971], [-8.002, 1.966, 21.474], [-3.042, 0.192, 21.486], [-6.896, -3.177, 21.37], [-0.961, 1.971, 21.521], [-5.023, -1.433, 22.455], [-1.93, 7.186, 21.939], [-6.045, 3.678, 22.128], [-1.474, 4.597, 21.529], [-5.523, 1.09, 21.681], [-0.519, -0.651, 21.455], [-4.569, -4.088, 22.233]]}}, {"contact_face": "(111)", "contact_strains_percent": [-5.6, -5.6], "area_angstrom2": 97.6, "formula": "Ge111Pt71Sc24", "electron_barrier_eV": 0.69, "hole_barrier_eV": -0.04, "interface_energy_J_per_m2": 0.35, "depth_of_the_deepest_atom_whose_bonding_differs_from_the_bulks_angstrom": 4.0, "k_mesh": [4, 4, 1], "largest_force_eV_per_angstrom": 0.082, "relaxation_settled": true, "thickest_mixed_layer_angstrom": 5.3, "contact_atoms": 95, "contact_atoms_over_3.6_angstrom_from_the_semiconductors": 36, "structure_from_the_learned_potential": {"lattice_angstrom": [[-2.007, 10.427, 0.0], [-8.027, -6.951, 0.0], [-2.654, -2.391, 41.4]], "species": ["Sc", "Pt", "Sc", "Sc", "Sc", "Pt", "Pt", "Pt", "Pt", "Pt", "Pt", "Pt", "Pt", "Pt", "Ge", "Ge", "Ge", "Pt", "Sc", "Pt", "Pt", "Sc", "Pt", "Pt", "Pt", "Ge", "Sc", "Ge", "Sc", "Pt", "Pt", "Ge", "Ge", "Pt", "Ge", "Pt", "Ge", "Pt", "Ge", "Pt", "Pt", "Pt", "Ge", "Ge", "Ge", "Ge", "Pt", "Ge", "Ge", "Ge", "Ge", "Ge", "Ge", "Ge", "Ge", "Ge", "Ge", "Ge", "Ge", "Ge", "Ge", "Ge", "Ge", "Ge", "Ge", "Ge", "Ge", "Ge", "Ge", "Ge", "Ge", "Ge", "Ge", "Ge", "Ge", "Ge", "Ge", "Ge", "Ge", "Ge", "Ge", "Ge", "Ge", "Ge", "Ge", "Ge", "Ge", "Ge", "Ge", "Ge", "Ge", "Ge", "Ge", "Ge", "Ge", "Ge", "Ge", "Ge", "Ge", "Ge", "Ge", "Ge", "Ge", "Ge", "Ge", "Ge", "Ge", "Ge", "Ge", "Ge", "Ge", "Ge", "Ge", "Ge", "Ge", "Ge", "Ge", "Ge", "Ge", "Ge", "Ge", "Ge", "Ge", "Ge", "Ge", "Ge", "Ge", "Ge", "Ge", "Ge", "Ge", "Ge", "Ge", "Ge", "Pt", "Pt", "Ge", "Ge", "Ge", "Ge", "Pt", "Ge", "Pt", "Pt", "Pt", "Ge", "Pt", "Pt", "Pt", "Pt", "Pt", "Sc", "Sc", "Sc", "Ge", "Sc", "Ge", "Pt", "Ge", "Pt", "Ge", "Pt", "Pt", "Pt", "Pt", "Pt", "Pt", "Pt", "Sc", "Pt", "Sc", "Sc", "Sc", "Pt", "Pt", "Pt", "Pt", "Pt", "Sc", "Sc", "Sc", "Sc", "Pt", "Pt", "Pt", "Pt", "Pt", "Pt", "Pt", "Pt", "Pt", "Pt", "Pt", "Pt", "Sc", "Sc", "Sc", "Sc", "Pt", "Pt", "Pt", "Pt", "Pt", "Pt", "Pt", "Pt"], "cartesian_positions_angstrom": [[-1.034, 2.058, -17.516], [-7.417, 0.968, -17.787], [-2.093, 7.549, -17.682], [-6.264, 3.451, -17.58], [-5.414, -1.005, -17.276], [-4.15, 5.582, -17.347], [-1.407, -0.492, -17.564], [-7.217, -2.966, -17.216], [-6.933, 6.066, -17.13], [-3.515, 2.928, -17.053], [-1.619, 4.931, -17.274], [-8.936, 3.77, -16.518], [-5.135, 8.076, -16.585], [-5.395, 1.324, -15.89], [-6.754, -4.46, -15.324], [-5.475, 5.146, -15.392], [-8.155, 1.478, -15.468], [-7.806, -0.962, -15.379], [-2.862, 0.59, -15.363], [-2.696, 8.664, -15.213], [-1.148, 3.251, -15.004], [-2.637, 5.824, -14.841], [-4.933, -1.163, -14.608], [-3.958, 3.304, -14.351], [-6.858, 3.347, -14.397], [-2.805, -2.402, -14.089], [-9.477, 3.568, -13.801], [-5.407, -3.377, -13.49], [-5.938, 0.982, -13.266], [-5.313, 5.819, -13.098], [-8.995, 0.676, -13.14], [-8.429, -1.841, -13.084], [-1.468, 1.972, -12.96], [-2.195, -0.395, -12.783], [-3.545, 4.262, -12.036], [-6.204, -1.642, -11.98], [-7.234, 4.213, -12.022], [-3.8, 1.743, -11.882], [-2.363, 8.869, -11.534], [-7.683, -6.011, -11.271], [-4.425, 7.648, -11.129], [-1.328, 3.636, -11.16], [-4.068, -0.681, -11.047], [-7.57, 0.293, -11.041], [-6.886, -3.692, -10.777], [-5.878, 2.479, -10.779], [-5.339, 5.081, -10.435], [-4.087, 7.0, -8.808], [-10.012, 3.533, -8.846], [-1.924, 3.472, -8.773], [-3.967, -0.053, -8.628], [-8.056, 0.018, -8.62], [-6.015, -3.511, -8.487], [-5.991, 3.486, -8.461], [-3.908, 4.664, -7.882], [-2.055, 8.166, -7.864], [-1.962, 1.171, -7.835], [-5.987, 1.098, -7.779], [-8.038, -2.315, -7.759], [-3.997, -2.335, -7.754], [-8.072, 4.584, -7.75], [-8.027, -2.317, -5.325], [-2.007, 8.11, -5.325], [-6.02, 1.158, -5.325], [-8.027, 4.634, -5.325], [-2.007, 1.158, -5.325], [-4.013, 4.634, -5.325], [-4.013, -2.317, -5.325], [-6.02, -1.158, -4.506], [-8.027, 2.317, -4.506], [-4.013, 2.317, -4.506], [-6.02, 5.793, -4.506], [-8.027, -4.634, -4.506], [-2.007, 5.793, -4.506], [-2.007, -1.158, -4.506], [-6.02, -1.158, -2.048], [-8.027, 2.317, -2.048], [-4.013, 2.317, -2.048], [-6.02, 5.793, -2.048], [-8.027, -4.634, -2.048], [-2.007, 5.793, -2.048], [-2.007, -1.158, -2.048], [-4.013, 0.0, -1.229], [-6.02, 3.476, -1.229], [-2.007, 3.476, -1.229], [-4.013, 6.951, -1.229], [-6.02, -3.476, -1.229], [-8.027, 0.0, -1.229], [-2.007, 10.427, -1.229], [-4.013, 0.0, 1.229], [-6.02, 3.476, 1.229], [-2.007, 3.476, 1.229], [-4.013, 6.951, 1.229], [-6.02, -3.476, 1.229], [-8.027, 0.0, 1.229], [0.0, 0.0, 1.229], [-2.007, 1.158, 2.048], [-4.013, 4.634, 2.048], [-8.027, -2.317, 2.048], [-2.007, 8.11, 2.048], [-4.013, -2.317, 2.048], [-6.02, 1.158, 2.048], [-8.027, 4.634, 2.048], [-2.007, 1.158, 4.506], [-4.013, 4.634, 4.506], [-8.027, -2.317, 4.506], [-2.007, 8.11, 4.506], [-4.013, -2.317, 4.506], [-6.02, 1.158, 4.506], [-8.027, 4.634, 4.506], [-8.027, -4.634, 5.325], [-2.007, 5.793, 5.325], [-6.02, -1.158, 5.325], [-8.027, 2.317, 5.325], [-2.007, -1.158, 5.325], [-4.013, 2.317, 5.325], [-6.02, 5.793, 5.325], [-8.065, 2.314, 7.722], [-2.01, 5.822, 7.738], [-6.004, 5.758, 7.798], [-6.021, -1.146, 7.816], [-8.067, -4.644, 7.816], [-4.019, 2.301, 7.816], [-1.948, -1.166, 7.847], [-6.025, -3.506, 8.568], [-6.076, 3.412, 8.591], [-8.05, 0.028, 8.618], [-2.042, 3.543, 8.611], [-4.003, 6.914, 8.683], [-3.979, -0.026, 8.662], [-9.958, 3.495, 8.751], [-6.882, 3.023, 10.945], [-2.465, 4.36, 10.92], [-6.058, -3.393, 11.017], [-9.249, 3.709, 11.099], [-3.82, 6.595, 11.075], [-7.836, -0.106, 11.101], [-4.003, 0.359, 11.139], [-2.725, 8.798, 11.468], [-5.151, 4.674, 11.771], [-8.176, -2.394, 11.805], [-3.855, -2.767, 11.979], [-1.799, 0.489, 12.238], [-6.057, 1.061, 12.284], [-3.782, 2.693, 12.273], [-8.067, -4.755, 12.596], [-7.58, 5.224, 12.745], [-1.587, 7.055, 12.814], [-8.406, 2.492, 13.516], [-3.978, -0.832, 13.484], [-4.875, 5.983, 13.846], [-2.126, 4.301, 13.821], [-6.353, -2.361, 13.892], [-3.196, 9.213, 14.388], [-7.252, 0.497, 14.394], [-5.881, 3.317, 14.306], [-3.438, 1.473, 14.421], [-0.998, 1.868, 14.844], [-8.794, 4.153, 15.203], [-2.624, 6.541, 15.32], [-3.712, -2.459, 15.319], [-5.232, -4.411, 15.525], [-8.229, -1.365, 15.698], [-0.586, 0.091, 16.845], [-4.382, 2.51, 16.476], [-6.397, 0.713, 16.712], [-2.124, 3.84, 16.492], [-5.752, -1.869, 16.614], [-4.737, 5.338, 16.688], [-6.957, 3.491, 16.797], [-8.947, 1.481, 16.754], [-3.534, -0.039, 16.955], [-7.572, -3.979, 17.062], [-3.95, 8.157, 16.982], [-5.279, -0.409, 19.109], [-1.264, 3.101, 19.182], [-6.297, 4.814, 19.075], [-2.273, 8.3, 19.138], [-4.745, -3.042, 18.731], [-0.744, 0.551, 19.494], [-5.801, 2.198, 19.072], [-1.706, 5.689, 18.392], [-2.742, -1.26, 19.326], [-6.731, -4.69, 19.644], [-3.76, 3.935, 18.852], [-7.806, 0.444, 19.086], [-3.278, 1.374, 19.275], [-7.264, -2.128, 19.23], [-4.244, 6.54, 19.098], [-8.328, 3.115, 19.19], [-6.243, -3.403, 22.158], [-2.283, 0.084, 21.708], [-7.313, 1.782, 21.578], [-3.266, 5.26, 21.231], [-7.805, 4.403, 21.867], [-3.809, 7.845, 21.94], [-6.808, -0.819, 22.081], [-2.775, 2.739, 21.744], [-5.832, 6.175, 21.382], [-9.83, 2.621, 21.673], [-4.819, 0.946, 21.688], [-8.733, -2.551, 21.515], [-4.356, -1.667, 21.437], [-8.287, -5.155, 21.975], [-5.303, 3.55, 21.555], [-9.305, 0.012, 21.337]]}, "structure_relaxed_in_r2scan": {"lattice_angstrom": [[-2.007, 10.427, 0.0], [-8.027, -6.951, 0.0], [-1.882, -2.547, 41.358]], "species": ["Sc", "Pt", "Sc", "Sc", "Sc", "Pt", "Pt", "Pt", "Pt", "Pt", "Pt", "Pt", "Pt", "Pt", "Ge", "Ge", "Ge", "Pt", "Sc", "Pt", "Pt", "Sc", "Pt", "Pt", "Pt", "Ge", "Sc", "Ge", "Sc", "Pt", "Pt", "Ge", "Ge", "Pt", "Ge", "Pt", "Ge", "Pt", "Ge", "Pt", "Pt", "Pt", "Ge", "Ge", "Ge", "Ge", "Pt", "Ge", "Ge", "Ge", "Ge", "Ge", "Ge", "Ge", "Ge", "Ge", "Ge", "Ge", "Ge", "Ge", "Ge", "Ge", "Ge", "Ge", "Ge", "Ge", "Ge", "Ge", "Ge", "Ge", "Ge", "Ge", "Ge", "Ge", "Ge", "Ge", "Ge", "Ge", "Ge", "Ge", "Ge", "Ge", "Ge", "Ge", "Ge", "Ge", "Ge", "Ge", "Ge", "Ge", "Ge", "Ge", "Ge", "Ge", "Ge", "Ge", "Ge", "Ge", "Ge", "Ge", "Ge", "Ge", "Ge", "Ge", "Ge", "Ge", "Ge", "Ge", "Ge", "Ge", "Ge", "Ge", "Ge", "Ge", "Ge", "Ge", "Ge", "Ge", "Ge", "Ge", "Ge", "Ge", "Ge", "Ge", "Ge", "Ge", "Ge", "Ge", "Ge", "Ge", "Ge", "Ge", "Ge", "Ge", "Pt", "Pt", "Ge", "Ge", "Ge", "Ge", "Pt", "Ge", "Pt", "Pt", "Pt", "Ge", "Pt", "Pt", "Pt", "Pt", "Pt", "Sc", "Sc", "Sc", "Ge", "Sc", "Ge", "Pt", "Ge", "Pt", "Ge", "Pt", "Pt", "Pt", "Pt", "Pt", "Pt", "Pt", "Sc", "Pt", "Sc", "Sc", "Sc", "Pt", "Pt", "Pt", "Pt", "Pt", "Sc", "Sc", "Sc", "Sc", "Pt", "Pt", "Pt", "Pt", "Pt", "Pt", "Pt", "Pt", "Pt", "Pt", "Pt", "Pt", "Sc", "Sc", "Sc", "Sc", "Pt", "Pt", "Pt", "Pt", "Pt", "Pt", "Pt", "Pt"], "cartesian_positions_angstrom": [[-1.23, 1.976, -17.231], [-7.504, 0.838, -17.873], [-2.242, 7.377, -17.615], [-6.387, 3.367, -17.638], [-5.524, -1.155, -17.154], [-4.242, 5.447, -17.418], [-1.461, -0.568, -17.374], [-7.339, -3.103, -17.052], [-7.013, 5.942, -17.035], [-3.74, 2.822, -16.855], [-1.748, 4.799, -16.889], [-8.948, 3.969, -16.609], [-5.198, 7.942, -16.504], [-5.561, 1.148, -15.864], [-6.779, -4.335, -15.087], [-5.459, 5.039, -15.374], [-8.365, 1.572, -15.625], [-7.758, -0.842, -15.457], [-3.044, 0.511, -15.125], [-2.795, 8.517, -15.095], [-1.228, 2.99, -14.638], [-2.732, 5.707, -14.596], [-5.097, -1.319, -14.482], [-4.098, 3.146, -14.198], [-6.96, 3.256, -14.499], [-2.95, -2.54, -14.02], [-9.639, 3.637, -13.949], [-5.416, -3.472, -13.184], [-6.107, 0.913, -13.236], [-5.361, 5.628, -13.013], [-9.057, 0.627, -13.171], [-8.3, -1.765, -13.23], [-1.485, 1.79, -12.544], [-2.326, -0.56, -12.7], [-3.574, 4.112, -11.93], [-6.381, -1.806, -11.666], [-7.271, 4.007, -12.149], [-3.927, 1.587, -11.84], [-2.404, 8.771, -11.582], [-7.538, -6.316, -11.179], [-4.422, 7.486, -11.117], [-1.218, 3.94, -11.278], [-4.18, -0.814, -11.023], [-7.7, 0.234, -11.023], [-6.964, -3.987, -10.669], [-5.996, 2.397, -10.778], [-5.252, 4.98, -10.334], [-4.031, 7.025, -8.776], [-10.001, 3.527, -8.777], [-1.878, 3.509, -8.869], [-3.961, -0.048, -8.634], [-8.071, 0.009, -8.591], [-6.0, -3.514, -8.455], [-5.998, 3.405, -8.444], [-3.878, 4.643, -7.927], [-2.036, 8.181, -7.823], [-1.954, 1.202, -7.861], [-5.981, 1.042, -7.757], [-8.028, -2.32, -7.756], [-3.972, -2.336, -7.758], [-8.044, 4.566, -7.73], [-8.027, -2.317, -5.325], [-2.007, 8.11, -5.325], [-6.02, 1.158, -5.325], [-8.027, 4.634, -5.325], [-2.007, 1.158, -5.325], [-4.013, 4.634, -5.325], [-4.013, -2.317, -5.325], [-6.02, -1.158, -4.506], [-8.027, 2.317, -4.506], [-4.013, 2.317, -4.506], [-6.02, 5.793, -4.506], [-8.027, -4.634, -4.506], [-2.007, 5.793, -4.506], [-2.007, -1.158, -4.506], [-6.02, -1.158, -2.048], [-8.027, 2.317, -2.048], [-4.013, 2.317, -2.048], [-6.02, 5.793, -2.048], [-8.027, -4.634, -2.048], [-2.007, 5.793, -2.048], [-2.007, -1.158, -2.048], [-4.013, 0.0, -1.229], [-6.02, 3.476, -1.229], [-2.007, 3.476, -1.229], [-4.013, 6.951, -1.229], [-6.02, -3.476, -1.229], [-8.027, 0.0, -1.229], [-2.007, 10.427, -1.229], [-4.013, 0.0, 1.229], [-6.02, 3.476, 1.229], [-2.007, 3.476, 1.229], [-4.013, 6.951, 1.229], [-6.02, -3.476, 1.229], [-8.027, 0.0, 1.229], [0.0, 0.0, 1.229], [-2.007, 1.158, 2.048], [-4.013, 4.634, 2.048], [-8.027, -2.317, 2.048], [-2.007, 8.11, 2.048], [-4.013, -2.317, 2.048], [-6.02, 1.158, 2.048], [-8.027, 4.634, 2.048], [-2.007, 1.158, 4.506], [-4.013, 4.634, 4.506], [-8.027, -2.317, 4.506], [-2.007, 8.11, 4.506], [-4.013, -2.317, 4.506], [-6.02, 1.158, 4.506], [-8.027, 4.634, 4.506], [-8.027, -4.634, 5.325], [-2.007, 5.793, 5.325], [-6.02, -1.158, 5.325], [-8.027, 2.317, 5.325], [-2.007, -1.158, 5.325], [-4.013, 2.317, 5.325], [-6.02, 5.793, 5.325], [-8.03, 2.307, 7.728], [-1.999, 5.827, 7.746], [-6.037, 5.768, 7.786], [-6.036, -1.132, 7.822], [-8.074, -4.639, 7.844], [-4.025, 2.37, 7.822], [-1.982, -1.163, 7.795], [-6.035, -3.49, 8.582], [-6.073, 3.451, 8.644], [-8.048, 0.026, 8.659], [-2.03, 3.571, 8.68], [-4.019, 6.931, 8.56], [-3.977, 0.023, 8.575], [-9.986, 3.435, 8.649], [-7.013, 2.985, 10.938], [-2.56, 4.534, 11.003], [-6.018, -3.466, 11.039], [-9.423, 3.588, 10.99], [-4.011, 6.677, 10.961], [-7.861, -0.147, 11.163], [-3.934, 0.437, 11.029], [-2.811, 8.724, 11.488], [-5.184, 4.803, 11.968], [-8.175, -2.488, 11.78], [-3.863, -2.255, 11.538], [-1.889, 0.366, 12.442], [-5.991, 1.066, 12.154], [-3.74, 2.781, 12.318], [-8.135, -4.906, 12.51], [-7.634, 4.929, 12.517], [-1.782, 6.783, 12.668], [-8.16, 1.784, 13.773], [-4.224, -0.83, 13.52], [-4.167, 5.966, 13.887], [-1.833, 4.215, 13.98], [-6.304, -2.816, 13.806], [-2.842, 8.997, 14.423], [-6.418, 0.032, 14.5], [-5.816, 3.206, 14.266], [-3.271, 1.43, 14.375], [-0.815, 1.492, 14.934], [-8.576, 3.93, 14.859], [-2.057, 6.449, 15.646], [-3.406, -2.61, 14.947], [-4.8, -4.692, 15.021], [-7.701, -1.754, 15.876], [0.01, -0.212, 16.941], [-4.348, 2.534, 16.345], [-5.645, 0.156, 16.854], [-1.876, 3.536, 16.492], [-5.139, -2.458, 16.613], [-4.498, 5.312, 16.671], [-6.986, 3.766, 16.882], [-8.157, 1.293, 16.51], [-2.746, 0.4, 17.164], [-7.05, -4.436, 16.993], [-3.941, 8.102, 16.887], [-4.978, -0.505, 19.552], [-0.914, 2.942, 19.008], [-5.931, 4.752, 19.16], [-1.89, 8.25, 18.867], [-4.362, -3.078, 19.078], [-0.361, 0.469, 19.608], [-5.45, 2.085, 18.828], [-1.431, 5.614, 18.251], [-2.35, -1.289, 19.344], [-6.405, -4.679, 19.775], [-3.425, 3.82, 18.766], [-7.432, 0.325, 18.955], [-2.966, 1.34, 19.736], [-6.911, -2.244, 18.736], [-3.843, 6.484, 19.124], [-7.932, 3.009, 19.28], [-5.577, -3.649, 22.31], [-1.73, -0.097, 21.894], [-6.715, 1.544, 21.421], [-2.637, 5.022, 21.092], [-7.19, 4.158, 21.822], [-3.196, 7.629, 21.884], [-6.263, -1.068, 22.178], [-2.159, 2.634, 22.067], [-5.188, 5.958, 21.523], [-9.271, 2.403, 21.668], [-4.295, 0.776, 22.104], [-8.028, -2.849, 21.321], [-3.769, -1.85, 21.621], [-7.671, -5.397, 22.111], [-4.677, 3.3, 21.332], [-8.72, -0.225, 21.231]]}}], "notes_on_the_results": {"notes": ["at hole barriers under 0.02 eV the Fermi level is inside r²SCAN's own valence band, whose holes may hold the barrier up", "in all of its cells the two crystals have mixed, so the interface isn't abrupt: the barrier there is that of the mixed layer found, and not of the contact's own crystal and face, and the interface energy includes the heat of that reaction, as far as this thin cell and short search let it go", "the search could add or remove atoms at the chemical potentials given, as if from a reservoir, and the interface energy includes what that gained; had the two crystals been their only source, with pure elements left over, the same cells would give 0.36 J/m², or less if those elements reacted in turn"]}, "run_times": ["structure search with the learned potential PET-MAD, 2 runs (206 atoms): 1,177 to 1,248 s each on 16 vCPUs (AMD EPYC).", "r²SCAN relaxation in our DFT code, 2 runs (206 atoms): 353 to 1,122 s each on 60 vCPUs (AMD EPYC, Intel Xeon).", "r²SCAN single point in our DFT code (206 atoms): 3,020 s on 60 vCPUs (Intel Xeon).", "r²SCAN single point in our DFT code (206 atoms): 336 s on 60 vCPUs (AMD EPYC)."]}